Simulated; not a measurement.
{"formula": "CsBa2NpI8", "space_group": "P2/m", "property": "electric field gradients and quadrupole couplings", "method": {"name": "r²SCAN+U (U = 1 eV on Np)", "program": "dft", "known_error": "In our tests on 74 crystals, none a known magnet or with a U, 83 quadrupole couplings lay typically 10% from the measured ones, but small ones can be far off, and in four salts with nearly degenerate d orbitals Fe's Mössbauer splittings were mostly 1.6 to 3 times too large."}, "notes": ["The gradients are for atoms at rest. Vzz is the tensor's principal value of largest size. A coupling is the size of eQVzz/h, for the isotope's tabulated quadrupole moment Q (Stone, IAEA, INDC(NDS)-0833, 2021). A site's number counts its element's sites in the structure's order.", "Spin–orbit coupling is left out, which can move the gradients at and beside Np and I. In our tests it moved some heavy elements' by next to nothing, and Bi's in Bi₂Se₃ by over half.", "The gradients are those of the magnetic state, whose order, uneven filling of the orbitals or slight distortion can give a site a gradient or an asymmetry that the structure's symmetry forbids. Where it makes a site's atoms differ, the largest is given. An NQR line leaves out the hyperfine field of that order, which would split it.", "The remaining notes are on the crystal's structure and ground state.", "The ground state's moments on neptunium are the spins alone, without the orbital moments that spin–orbit coupling brings. The real moments on neptunium, and their order, may be quite different, or they may vanish.", "With spin–orbit coupling a gap in r²SCAN+U is usually too narrow, so it needn't be nearer the real one than the gap without.", "r²SCAN+U can choose the wrong magnetic order, or give one to a crystal that really has none."], "caution": "Some of these results are doubtful; see the notes after them.", "structure": {"cell": {"a": 7.797, "b": 10.639, "c": 7.855, "beta": 90.3}, "sites": [["Cs", "1a", 0, 0, 0], ["Ba", "2l", 0.5, 0.2516, 0.5], ["Np", "1b", 0, 0.5, 0], ["I", "2m", 0.2519, 0, 0.3993], ["I", "2n", 0.238, 0.5, 0.3338], ["I", "4o", 0.2444, 0.2937, 0.8567]], "relaxed_in": "r²SCAN+U (U = 1 eV on Np)", "starting_structure": "a calculated one from the Alexandria database"}, "values": {"sites": {"Cs": {"Vzz_1e21_V_per_m2": 4.32, "asymmetry": 0.64, "isotope": "133Cs", "quadrupole_coupling_size_MHz": 0.359, "highest_NQR_line_MHz": 0.074}, "Ba": {"Vzz_1e21_V_per_m2": 4.51, "asymmetry": 0.51, "isotope": "137Ba", "quadrupole_coupling_size_MHz": 25.7, "highest_NQR_line_MHz": 13.4}, "Np": {"Vzz_1e21_V_per_m2": null}, "I1": {"Vzz_1e21_V_per_m2": 8.2, "asymmetry": 0.55, "Vzz_axis": "along b", "isotope": "127I", "quadrupole_coupling_size_MHz": 136, "highest_NQR_line_MHz": 38.9}, "I2": {"Vzz_1e21_V_per_m2": 17.8, "asymmetry": 0.85, "Vzz_axis": "towards a neighbouring Np", "isotope": "127I", "quadrupole_coupling_size_MHz": 297, "highest_NQR_line_MHz": 80.5}, "I3": {"Vzz_1e21_V_per_m2": 16.1, "asymmetry": 0.42, "Vzz_axis": "at 13° to its shortest bond (to Np)", "isotope": "127I", "quadrupole_coupling_size_MHz": 268, "highest_NQR_line_MHz": 77.8}}}, "ground_state": {"method": "r²SCAN+U", "program": "dft", "energy_above_hull_meV_per_atom": 73, "magnetic_order": "ferromagnetic", "kind_of_order_is_decided_in_this_method": false}, "notes_on_the_results": {"notes": ["In 10²¹ V/m², Vzz comes out as +13.3 (asymmetry 0.80) at Np. That isn't given as a value, since the f shell may be partly filled, and this calculation can't be relied on for which of its orbitals are filled.", "By Löwdin's projections, I1's p orbital along the axis of Vzz holds 1.78 electrons, and the two across it 1.82 each on average; I2's p orbital along the axis of Vzz holds 1.71 electrons, and the two across it 1.84 each on average; I3's p orbital along the axis of Vzz holds 1.70 electrons, and the two across it 1.83 each on average. These counts move charge from anions to cations, so they compare only between sites with like neighbours, and to about 0.03 electron. In our tests an imbalance of under 0.2 electron followed the gradient poorly.", "Where the asymmetry is near 1, Vzz's sign and axis say little.", "The remaining notes are on the crystal's structure and ground state.", "The magnetic order is undecided, since the lowest states are too close to rank with confidence. The spins lie 7.8 Å or more apart and hardly couple, so they would be paramagnetic at all but the lowest temperatures.", "The electrons with a U may settle in several states, and this is the lowest that a search found in this cell."]}, "run_times": {"this_property": ["r²SCAN+U single point with electric field gradients (12 atoms, 64 k-points, spin-polarised): 58 s on 16 vCPUs (AMD EPYC).", "r²SCAN+U single point (12 atoms, 64 k-points, spin-polarised): 2.3 min on 16 vCPUs (Intel Xeon).", "Together these used 52 vCPU-minutes."]}}